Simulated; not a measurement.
{"formula": "BaAgI3", "space_group": "C2/m", "property": "relaxed structure and formation energy", "method": {"name": "r²SCAN+rVV10", "program": "our DFT code"}, "notes": ["A learned potential took the relaxation's first steps, and DFT finished it. No distortion of lower symmetry was looked for, except any that an order of spins or orbitals brings, so the crystal may be unstable against one.", "The values with spin–orbit coupling rest on a further run, with no atom moved. All the others leave it out. In our tests on six compounds, our DFT code and VASP differed by 0.01 eV per atom on average in the coupling's effect on the formation energy.", "The hull is built from a list of measured and predicted phases of these elements, in the same method. Most of those were relaxed by a learned potential and then loosely by DFT, which in a few left the potential's cell as it was.", "In our tests the cohesive energies of 22 transition metals missed by 0.4 eV per atom on average, and a compound carries its elements' errors in proportion.", "A label such as I1 counts that element's sites, in the structure's order.", "Our list of phases has no other structure of this formula, so none was compared.", "r²SCAN+rVV10 puts Cu's and Ag's filled d levels too high, so such a compound's gap is typically 1 to 2 eV too narrow, and can close.", "With spin–orbit coupling a gap in r²SCAN+rVV10 is usually too narrow, so it needn't be nearer the real one than the gap without."], "structure": {"cell": {"a": 14.896, "b": 10.692, "c": 5.038, "beta": 89.18}, "sites": [["Ag", "4g", 0, 0.1924, 0], ["Ba", "4i", 0.2636, 0, 0.2295], ["I", "4i", 0.1048, 0, 0.7356], ["I", "8j", 0.1409, 0.3067, 0.268]], "relaxed_in": "r²SCAN+rVV10", "before_relaxation": {"source": "a calculated one from the Alexandria database", "space_group": "C2/m", "cell": {"a": 15.336, "b": 10.734, "c": 5.182, "beta": 90.65}, "sites": [["Ag", "4g", 0, 0.1929, 0], ["Ba", "4i", 0.2587, 0, 0.2398], ["I", "4i", 0.1036, 0, 0.7401], ["I", "8j", 0.1438, 0.308, 0.2497]]}}, "values": {"formation_energy_eV_per_atom": -1.322, "energy_above_hull_meV_per_atom": 43, "cohesive_energy_eV_per_atom": 3.27, "band_gap_eV": 3.23, "gap_is_direct": true, "least_direct_gap_eV": 3.23, "density_g_per_cm3": 5.18, "volume_Å3_per_atom": 40.11, "magnetic_order": "none", "formation_energy_with_spin_orbit_eV_per_atom": -1.306, "band_gap_with_spin_orbit_eV": 3.05, "least_direct_gap_with_spin_orbit_eV": 3.05, "dimensions_of_bonding": 3, "is_polar": false, "nearest_neighbours_Å": {"Ag–I": 2.79, "Ba–I": 3.45}, "neighbours": {"Ag": "4 I (2 at 2.79 and 2 at 2.90 Å) [AgI₄, with angles of 89, 97, 119 and 128°]", "Ba": "8 I at 3.45 to 3.76 Å", "I1": "2 Ag at 2.90 Å (91° apart) and 2 Ba at 3.45 and 3.46 Å", "I2": "1 Ag at 2.79 Å and 3 Ba (1 at 3.53, 1 at 3.58 and 1 at 3.76 Å)"}, "lowest_mixture_of_other_formulas": [{"formula": "BaI2", "space_group": "Pnma", "share_of_atoms": 0.6, "formation_energy_eV_per_atom": -2.096, "structure_is_from": "the Materials Project"}, {"formula": "AgI", "space_group": "P6_3mc", "share_of_atoms": 0.4, "formation_energy_eV_per_atom": -0.269, "structure_is_from": "the Materials Project"}], "energy_above_that_mixture_meV_per_atom": 43}, "notes_on_the_results": {"notes": ["Through its 4 I, Ag shares edges with 1 Ag and 2 Ba, and corners with 6 Ba. Through its 8 I, Ba shares faces with 2 Ba, edges with 2 Ag and 4 Ba, and corners with 6 Ag.", "The formation energy is relative to fcc Ag, bcc Ba and solid I₂.", "The relaxed crystal is itself among the listed phases, one from Alexandria.", "No moments survive from a start with parallel spins.", "The band gap is direct, at Γ."], "on_the_method": {"known_error": "On compounds with a large volume per atom in our tests, it missed measured formation enthalpies by 0.06 eV per atom and volumes by 1.7% on average. Its competing phases and elements may have used any of our builds. Put on one zero, their energies agreed within 0.13 meV per atom in nine of ten, but about one magnetic run in fifty ended in another state."}}, "run_times": {"relaxation_and_ground_state": ["The learned potential PET-MAD, first guess at the structure, which DFT may not use (10 atoms): 16 s on 4 vCPUs (AMD EPYC).", "Our DFT code, r²SCAN+rVV10 single point, 2 runs (10 atoms): 17 s (16 k-points) and 35 s (30 k-points, spin-polarised) on 4 vCPUs (Intel Xeon).", "Our DFT code, r²SCAN+rVV10 relaxation, 2 runs (10 atoms): 18 s (96 k-points, 2 steps) and 20 s (30 k-points, 7 steps) on 16 vCPUs (Intel Xeon).", "Our DFT code, r²SCAN+rVV10 single point with band energies (10 atoms, 30 k-points, bands at 67 k-points): 26 s on 16 vCPUs (Intel Xeon).", "Our DFT code, r²SCAN+rVV10 single point with band energies (10 atoms, 30 k-points, bands at 5 k-points): 17 s on 4 vCPUs (Intel Xeon).", "Our DFT code, r²SCAN+rVV10+SOC single point with band energies, 2 runs (10 atoms, 16 k-points): 7 s (with a search for the band edges over many further k-points) and 9 s (bands at 9 k-points) on 16 vCPUs (AMD EPYC).", "Together these used 27 vCPU-minutes."]}}